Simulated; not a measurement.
{"formula": "Ir2TiSn", "space_group": "I4/mmm", "property": "Mössbauer parameters", "of": {"nucleus": "119Sn"}, "method": {"name": "r²SCAN", "program": "dft", "known_error": "In our tests its isomer shifts missed 27 measured ones by 0.12 mm/s on average, and its splittings were typically a quarter off, and too large for tin(II)."}, "notes": ["The parameters are for atoms at rest. Velocities are for the γ ray of 23.87 keV. The splitting has the sign of eQVzz, for the excited level's tabulated quadrupole moment Q of −132 mb (Stone, IAEA, INDC(NDS)-0833, 2021).", "The isomer shift is against CaSnO₃ or SnO₂, from the density at the nucleus by a straight line that is fitted to the measured shifts of 27 sites. How well it ranks similar crystals hasn't been tested.", "Spin–orbit coupling is left out, which can move the gradients at and beside Ir and Sn. In our tests it moved some heavy elements' by next to nothing, and Bi's in Bi₂Se₃ by over half."], "structure": {"cell": {"a": 4.106, "c": 7.462}, "sites": [["Ir", "4d", 0, 0.5, 0.25], ["Ti", "2a", 0, 0, 0], ["Sn", "2b", 0, 0, 0.5]], "relaxed_in": "r²SCAN", "starting_structure": "a calculated one from the Alexandria database"}, "values": {"sites": {"Sn": {"isomer_shift_mm_per_s": 1.15, "quadrupole_splitting_mm_per_s": -0.32, "Vzz_1e21_V_per_m2": 3.87, "asymmetry": 0, "Vzz_axis": "along c"}}}, "ground_state": {"method": "r²SCAN", "program": "dft", "energy_above_hull_meV_per_atom": 37, "magnetic_order": "none"}, "notes_on_the_results": {"notes": ["By Löwdin's projections, Sn's valence shell holds 1.32 s and 3.03 p electrons, of which the p orbital along the axis of Vzz holds 0.99 electrons, and the two across it 1.02 each on average. These counts move charge from anions to cations, so they compare only between sites with like neighbours, and to about 0.03 electron. In our tests an imbalance of under 0.2 electron followed the gradient poorly. In a few test crystals an s electron was worth about +3.6 mm/s of shift, and a p electron −0.4."]}, "run_times": {"this_property": ["r²SCAN single point with electric field gradients (4 atoms, 16,000 k-points): 18 s on 16 vCPUs (AMD EPYC).", "r²SCAN single point with electric field gradients (4 atoms, 6,400 k-points): 27 s on 4 vCPUs (AMD EPYC).", "r²SCAN single point (4 atoms, 3,456 k-points): 23 s on 4 vCPUs (AMD EPYC).", "Together these used 8.1 vCPU-minutes."]}}